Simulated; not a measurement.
{"material": "amorphous SiO₂/largely crystalline HfO₂ with an oxide layer of 75% Li and 25% Y", "family": "dipole layers between amorphous silica and largely crystalline hafnia", "design": {"dopant": "Y", "codopant": "Li", "share": 75}, "added_cations_1e14_per_cm2": {"Li": 5.44, "Y": 1.81}, "method": "Learned potentials made this structure. NEP89 quenched the two films, and PET-MAD relaxed them, and then, with every mass set to 25 u, melted the middle of the stack at 5000 K, held it at 3200 K for 4.5 ps, cooled it to 1400 K in 9 ps and then to 100 K, and relaxed it. r²SCAN at 500 eV (PAW, Γ point, dipole correction) then relaxed it for up to 12 steps, towards 0.12 eV/Å. Atoms tagged 0 stayed where the potentials put them, and those tagged 2 moved as one body. The undoped stacks' and crystalline oxides' values were calculated beforehand in the DFT code, with the same PAW files. A threshold shift is the vacuum step of a blank, which is the same stack with a layer of HfO₂, less this stack's.", "check_against_measurements": "This method missed its check: for six elements, differences between mean shifts were 0.32 V off, where 0.25 was allowed and predicting no change gives 0.44. That supports a large change's direction, and not its size. The other quantities are unchecked. No measured shift was compared for Li. Measured with Y alone, in other stacks: −0.14 V for 0.1 nm of its oxide, and −0.22 V for 0.7 nm (Zheng et al., IEEE Transactions on Electron Devices, 2022).", "limits": "There is no silicon channel, gate metal or fixed charge, and the layer was put at the interface by hand. The potentials have no explicit long-range electrostatics. PET-MAD's energies favour large dipoles more than r²SCAN's do, so it probably exaggerates differences between layers. The slab's free faces can set its gap. The melt's height is fixed by an assumed volume for each oxide, which the added thickness mostly repeats.", "note": "This is one small glass. Its step scatters from glass to glass by 0.6 to 1.2 V, depending on the layer, so only the mean of many is a prediction. A state's shares are as the DFT code divides it among the atoms, and another division would give other shares.", "zero_of_the_shifts": "The blank only adds HfO₂ to HfO₂, which should shift nothing, yet its vacuum step lies 0.26 ± 0.05 V from that of the stack with no layer, for an unknown cause. So the zero of these shifts is unsure by about that much, and those from the blank were mostly more negative than the measured ones.", "threshold_shift_of_all_cells_V": {"mean": -0.751, "standard_error": 0.082, "cells": 127, "mean_from_the_stack_with_no_layer": -0.49}, "r2SCAN": {"vacuum_step_hafnia_less_silica_eV": -0.764, "slab_gap_eV": 3.791, "highest_filled_state_shares": {"Si": 0.0, "O": 0.94, "Hf": 0.06, "Li": 0.0, "Y": 0.0}, "lowest_empty_state_shares": {"Si": 0.0, "O": 0.52, "Hf": 0.46, "Li": 0.02, "Y": 0.0}, "threshold_shift_V": -0.396, "largest_force_left_eV_per_angstrom": 0.111, "dopants": {"Li": {"effective_coordination_number": 3.11, "oxygen_bond_angstrom": 1.983, "share_of_its_oxygens_on_Si": 0.47, "share_of_its_oxygens_on_Hf": 0.65}, "Y": {"effective_coordination_number": 5.06, "oxygen_bond_angstrom": 2.296, "share_of_its_oxygens_on_Si": 0.5, "share_of_its_oxygens_on_Hf": 0.75}}, "Si_O_Si_bridges": 41, "oxygens_on_one_Si": 14, "O_O_bonds": 0}, "structure_from_the_learned_potentials": {"cell_angstrom": [10.5, 10.5, 28.0], "elements": "Si Si O O Si O Si O Si Si O O O O O O Si O O Si O O Si O O O O O Si O O O O Si O O Si Si O O Si O Si Si O O Si Si O O O O O O Si O O O O O O O Si O O Si O Si Si O O Si O O O O O O Hf O Hf O O O Hf O O O O O O O Hf O O Hf O O O Hf O Hf Hf Hf Hf O Hf O Hf Hf O Hf O O O O O Hf O O Hf Hf O O Hf Hf O O O O O O O O O Hf Hf O O O Hf O Hf Hf O O Li Y Li Li Li O O Li Li O O Y", "tags": "01010000111000011101111001001111111001100001110001010110001110011110111022211112211121111122122211112122122121122121211221212111121112221121111211111111111111", "positions_angstrom": [[4.026, 0.804, 6.009], [10.312, 0.149, 13.234], [7.85, 9.579, 5.163], [7.93, 5.785, 9.844], [6.425, 9.243, 5.92], [7.815, 1.216, 8.377], [9.622, 6.257, 5.838], [5.628, 2.714, 8.656], [4.698, 7.807, 10.861], [2.748, 2.248, 10.72], [5.602, 7.01, 14.633], [0.784, 2.546, 5.318], [5.471, 4.987, 5.369], [0.204, 5.222, 5.138], [9.85, 6.064, 7.457], [5.783, 7.537, 9.655], [6.907, 2.05, 9.386], [0.879, 6.278, 14.889], [6.724, 6.075, 7.43], [6.53, 6.176, 9.074], [10.193, 4.458, 9.495], [3.54, 3.522, 10.095], [8.796, 4.471, 10.359], [9.876, 7.841, 5.491], [8.093, 5.905, 5.328], [3.76, 1.038, 11.154], [2.8, 4.302, 5.257], [1.184, 4.244, 7.331], [4.587, 6.252, 13.592], [8.452, 9.57, 9.733], [1.969, 9.502, 8.932], [1.945, 1.692, 9.425], [0.169, 8.116, 10.158], [4.615, 3.93, 8.958], [5.464, 5.099, 9.618], [3.598, 0.368, 7.542], [8.024, 10.09, 8.286], [1.682, 7.995, 9.534], [5.016, 6.732, 12.07], [4.524, 2.376, 5.853], [1.084, 0.961, 5.621], [5.212, 10.276, 5.536], [9.383, 9.387, 5.733], [1.607, 6.534, 13.432], [9.326, 4.448, 11.888], [6.626, 2.473, 14.835], [1.238, 4.073, 5.719], [2.177, 0.593, 8.331], [4.113, 4.438, 7.51], [6.278, 0.86, 10.284], [6.049, 7.687, 5.522], [1.532, 6.496, 8.812], [2.629, 0.649, 5.14], [9.236, 9.759, 14.168], [9.451, 8.967, 10.86], [6.734, 9.429, 7.523], [9.28, 9.691, 7.338], [1.032, 0.646, 7.209], [7.839, 3.156, 10.118], [1.714, 2.53, 11.876], [5.097, 9.29, 11.522], [10.432, 10.447, 5.04], [4.257, 4.004, 5.952], [8.455, 8.213, 11.86], [1.293, 10.374, 13.852], [5.229, 0.424, 11.402], [3.088, 7.818, 10.482], [0.467, 5.274, 8.351], [5.621, 1.274, 14.294], [0.803, 7.629, 12.663], [1.564, 5.078, 12.766], [6.55, 6.152, 5.836], [5.371, 9.99, 22.148], [7.836, 8.57, 20.806], [2.821, 10.113, 22.262], [5.912, 1.084, 12.708], [2.894, 2.058, 16.796], [0.05, 5.052, 17.038], [3.864, 1.434, 18.462], [10.344, 10.141, 22.305], [9.672, 1.566, 21.952], [5.586, 4.573, 17.25], [0.178, 8.424, 20.284], [1.067, 3.026, 18.626], [9.439, 4.904, 21.819], [2.873, 5.041, 16.574], [10.193, 7.931, 16.76], [2.34, 6.749, 18.561], [7.783, 5.14, 16.382], [0.102, 5.097, 20.185], [2.932, 6.771, 22.189], [7.86, 4.718, 20.635], [0.318, 2.881, 16.906], [0.436, 3.23, 22.098], [8.305, 6.596, 22.28], [6.592, 10.175, 20.579], [3.738, 3.294, 18.985], [8.52, 6.764, 14.083], [5.135, 5.465, 20.081], [1.289, 6.739, 16.814], [5.4, 1.514, 20.343], [3.486, 8.608, 18.357], [4.075, 8.453, 21.7], [1.765, 3.226, 20.573], [6.6, 6.667, 16.994], [2.588, 8.48, 20.286], [1.477, 10.176, 20.655], [4.699, 7.124, 17.466], [4.127, 1.266, 21.953], [7.042, 3.158, 16.723], [1.42, 3.137, 14.89], [9.498, 8.245, 21.857], [0.245, 6.656, 22.161], [5.019, 8.799, 19.861], [2.666, 5.018, 20.345], [2.495, 8.421, 16.44], [5.653, 1.957, 22.96], [3.953, 5.134, 18.36], [7.223, 6.765, 18.782], [8.523, 3.176, 22.661], [6.801, 6.545, 20.762], [9.4, 5.587, 15.32], [7.911, 1.086, 21.231], [5.774, 1.794, 17.481], [4.195, 5.154, 21.854], [6.486, 10.278, 16.97], [8.872, 2.907, 17.63], [4.454, 10.105, 17.291], [4.357, 4.698, 13.959], [3.352, 3.23, 22.023], [0.031, 1.214, 20.243], [9.823, 1.673, 13.202], [3.14, 7.024, 13.849], [5.424, 6.982, 22.136], [2.605, 1.362, 20.431], [1.559, 6.68, 20.591], [3.29, 3.53, 15.273], [7.337, 10.323, 18.739], [5.884, 4.509, 22.64], [8.161, 0.682, 16.397], [0.367, 3.481, 13.005], [2.369, 10.318, 18.614], [9.489, 9.746, 16.145], [6.713, 3.023, 21.721], [9.468, 3.816, 14.595], [10.296, 10.111, 11.692], [8.824, 1.181, 18.819], [2.424, 0.14, 15.743], [8.244, 2.577, 13.761], [9.54, 6.781, 12.43], [3.996, 7.57, 15.64], [4.075, 1.678, 14.568], [5.967, 10.299, 14.872], [9.448, 4.7, 18.702], [1.666, 9.181, 12.328], [0.362, 0.687, 16.501], [7.416, 8.5, 16.294], [7.288, 8.413, 13.744]]}, "structure_after_r2SCAN": {"cell_angstrom": [10.5, 10.5, 28.0], "elements": "Si Si O O Si O Si O Si Si O O O O O O Si O O Si O O Si O O O O O Si O O O O Si O O Si Si O O Si O Si Si O O Si Si O O O O O O Si O O O O O O O Si O O Si O Si Si O O Si O O O O O O Hf O Hf O O O Hf O O O O O O O Hf O O Hf O O O Hf O Hf Hf Hf Hf O Hf O Hf Hf O Hf O O O O O Hf O O Hf Hf O O Hf Hf O O O O O O O O O Hf Hf O O O Hf O Hf Hf O O Li Y Li Li Li O O Li Li O O Y", "tags": "01010000111000011101111001001111111001100001110001010110001110011110111022211112211121111122122211112122122121122121211221212111121112221121111211111111111111", "positions_angstrom": [[4.026, 0.804, 6.009], [10.198, 0.29, 13.259], [7.85, 9.579, 5.163], [7.925, 5.851, 9.831], [6.425, 9.243, 5.92], [7.815, 1.216, 8.377], [9.622, 6.257, 5.838], [5.628, 2.714, 8.656], [4.672, 7.88, 10.873], [2.693, 2.317, 10.698], [5.484, 7.22, 14.684], [0.784, 2.546, 5.318], [5.471, 4.987, 5.369], [0.204, 5.222, 5.138], [9.85, 6.064, 7.457], [5.749, 7.565, 9.667], [6.922, 2.074, 9.388], [0.75, 6.5, 14.927], [6.724, 6.075, 7.43], [6.516, 6.215, 9.072], [10.192, 4.478, 9.503], [3.531, 3.567, 10.084], [8.783, 4.535, 10.344], [9.876, 7.841, 5.491], [8.093, 5.905, 5.328], [3.698, 1.107, 11.15], [2.8, 4.302, 5.257], [1.184, 4.244, 7.331], [4.497, 6.425, 13.645], [8.424, 9.582, 9.736], [1.961, 9.524, 8.948], [1.94, 1.736, 9.384], [0.144, 8.201, 10.186], [4.626, 3.942, 8.958], [5.475, 5.114, 9.615], [3.598, 0.368, 7.542], [8.024, 10.09, 8.286], [1.653, 8.026, 9.562], [4.972, 6.852, 12.121], [4.524, 2.376, 5.853], [1.084, 0.961, 5.621], [5.212, 10.276, 5.536], [9.383, 9.387, 5.733], [1.504, 6.688, 13.475], [9.277, 4.554, 11.88], [6.497, 2.662, 14.857], [1.238, 4.073, 5.719], [2.177, 0.593, 8.331], [4.113, 4.438, 7.51], [6.292, 0.941, 10.356], [6.049, 7.687, 5.522], [1.491, 6.523, 8.839], [2.629, 0.649, 5.14], [9.106, 9.95, 14.21], [9.414, 9.034, 10.897], [6.734, 9.429, 7.523], [9.28, 9.691, 7.338], [1.032, 0.646, 7.209], [7.851, 3.214, 10.068], [1.638, 2.661, 11.824], [5.061, 9.38, 11.512], [10.432, 10.447, 5.04], [4.257, 4.004, 5.952], [8.386, 8.328, 11.903], [1.177, 10.531, 13.88], [5.173, 0.519, 11.415], [3.069, 7.847, 10.488], [0.467, 5.274, 8.351], [5.481, 1.469, 14.329], [0.701, 7.754, 12.664], [1.49, 5.209, 12.856], [6.55, 6.152, 5.836], [5.186, 10.268, 22.209], [7.652, 8.848, 20.867], [2.637, 10.391, 22.323], [5.768, 1.209, 12.749], [2.716, 2.301, 16.856], [-0.07, 5.254, 17.056], [3.702, 1.7, 18.525], [10.16, 10.419, 22.366], [9.488, 1.845, 22.013], [5.44, 4.811, 17.304], [-0.011, 8.699, 20.346], [0.895, 3.265, 18.691], [9.255, 5.182, 21.88], [2.731, 5.269, 16.618], [10.05, 8.159, 16.82], [2.181, 7.014, 18.61], [7.657, 5.352, 16.432], [-0.079, 5.369, 20.244], [2.748, 7.049, 22.25], [7.676, 4.997, 20.696], [0.197, 3.084, 16.964], [0.252, 3.508, 22.159], [8.121, 6.874, 22.34], [6.408, 10.453, 20.64], [3.552, 3.562, 19.042], [8.401, 6.962, 14.159], [4.964, 5.72, 20.144], [1.144, 6.98, 16.85], [5.216, 1.792, 20.404], [3.33, 8.862, 18.417], [3.891, 8.731, 21.761], [1.581, 3.504, 20.634], [6.471, 6.893, 17.051], [2.404, 8.758, 20.347], [1.293, 10.454, 20.716], [4.577, 7.385, 17.53], [3.943, 1.545, 22.014], [6.897, 3.377, 16.752], [1.302, 3.298, 14.905], [9.313, 8.524, 21.918], [0.061, 6.934, 22.222], [4.852, 9.048, 19.934], [2.482, 5.296, 20.406], [2.37, 8.657, 16.478], [5.469, 2.235, 23.021], [3.807, 5.39, 18.406], [7.08, 7.021, 18.836], [8.339, 3.454, 22.722], [6.617, 6.823, 20.823], [9.278, 5.737, 15.349], [7.727, 1.364, 21.292], [5.61, 2.049, 17.516], [4.011, 5.432, 21.915], [6.322, 10.5, 17.022], [8.73, 3.128, 17.651], [4.29, 10.363, 17.357], [4.274, 4.878, 14.038], [3.167, 3.509, 22.084], [-0.162, 1.494, 20.306], [9.717, 1.817, 13.194], [3.04, 7.19, 13.867], [5.24, 7.261, 22.197], [2.421, 1.64, 20.492], [1.374, 6.958, 20.652], [3.148, 3.741, 15.332], [7.141, 10.598, 18.803], [5.699, 4.787, 22.701], [8.007, 0.898, 16.461], [0.3, 3.598, 13.003], [2.211, 10.58, 18.676], [9.334, 9.965, 16.196], [6.528, 3.302, 21.782], [9.352, 4.003, 14.564], [10.211, 10.218, 11.723], [8.642, 1.457, 18.894], [2.284, 0.369, 15.785], [8.148, 2.733, 13.8], [9.406, 6.889, 12.498], [3.878, 7.794, 15.689], [3.943, 1.886, 14.625], [5.813, 10.503, 14.937], [9.327, 4.959, 18.717], [1.549, 9.325, 12.376], [0.208, 0.907, 16.512], [7.274, 8.732, 16.358], [7.176, 8.591, 13.773]]}, "run_times": ["melt and quench of 2 cells with the learned potential PET-MAD, 64 runs (158 atoms): 1,985 to 5,179 s each on 4 vCPUs (AMD EPYC, Intel Xeon).", "r²SCAN relaxation, 127 runs (158 atoms): 90 to 595 s each on 16 vCPUs (AMD EPYC, Intel Xeon).", "HSE06 single point, 4 runs (158 atoms): 403 to 1,016 s each on 16 vCPUs (AMD EPYC, Intel Xeon)."]}